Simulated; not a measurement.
{"formula": "Li2MnCl4", "space_group": "Imma", "property": "a calculation that gave no result", "of": {"calculation": "magnetocrystalline anisotropy", "settings": {"functional": "r2SCAN", "self-consistent": false}}, "method": {"name": "magnetocrystalline anisotropy, for the crystal as relaxed in r²SCAN+U (U = 1.7 eV on Mn)", "program": "dft"}, "notes": ["The remaining notes are on the crystal's structure and ground state.", "In our tests on five chlorides and bromides, the gap in r²SCAN with a U was up to 1.5 eV too narrow.", "r²SCAN+U can choose the wrong magnetic order, or give one to a crystal that really has none."], "structure": {"cell": {"a": 7.358, "b": 7.492, "c": 10.462}, "sites": [["Li", "4c", 0.25, 0.25, 0.25], ["Li", "4e", 0, 0.25, 0.6398], ["Mn", "4a", 0, 0, 0], ["Cl", "8h", 0, 0.0152, 0.2391], ["Cl", "8i", 0.2399, 0.25, 0.002]], "relaxed_in": "r²SCAN+U (U = 1.7 eV on Mn)", "starting_structure": "a calculated one from the Materials Project"}, "ground_state": {"method": "r²SCAN+U", "program": "dft", "energy_above_hull_meV_per_atom": 0, "magnetic_order": "antiferromagnetic"}, "notes_on_the_results": {"notes": ["The anisotropy is not settled, since the spins' response to spin–orbit coupling comes out unstable. An unstable response may be the method's fault, or the calculated collinear order may be no minimum."]}, "run_times": {"this_calculation": ["r²SCAN single point with force-theorem magnetic anisotropy, stopped by an error, 3 runs (28 atoms, 3×3×3 k-mesh, spin-polarised): 32 to 54 s each on 16 vCPUs, summing to 2.3 min."]}}